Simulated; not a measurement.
{"formula": "ScTiAl", "space_group": "P6_3/mmc", "property": "electric field gradients and quadrupole couplings", "method": {"name": "r²SCAN", "program": "dft", "known_error": "In our tests on 74 crystals, none a known magnet or with a U, 83 quadrupole couplings lay typically 10% from the measured ones, but small ones can be far off, and in four salts with nearly degenerate d orbitals Fe's Mössbauer splittings were mostly 1.6 to 3 times too large."}, "notes": ["The gradients are for atoms at rest. Vzz is the tensor's principal value of largest size. A coupling is the size of eQVzz/h, for the isotope's tabulated quadrupole moment Q (Stone, IAEA, INDC(NDS)-0833, 2021).", "The gradients are those of the magnetic state, whose order, uneven filling of the orbitals or slight distortion can give a site a gradient or an asymmetry that the structure's symmetry forbids. Where it makes a site's atoms differ, the largest is given. An NQR line leaves out the hyperfine field of that order, which would split it.", "The remaining notes are on the crystal's structure and ground state.", "r²SCAN can give a metal moments that are too large, or that the real one lacks, and can choose the wrong order."], "caution": "Some of these results are doubtful; see the notes after them.", "structure": {"cell": {"a": 4.731, "c": 5.862}, "sites": [["Sc", "2a", 0, 0, 0], ["Ti", "2c", "1/3", "2/3", 0.25], ["Al", "2d", "1/3", "2/3", 0.75]], "relaxed_in": "r²SCAN", "starting_structure": "a calculated one from the Alexandria database"}, "values": {"sites": {"Sc": {"Vzz_1e21_V_per_m2": 0.95, "asymmetry": 0.0, "isotope": "45Sc", "quadrupole_coupling_size_MHz": 5.05, "highest_NQR_line_MHz": 1.08}, "Ti": {"Vzz_1e21_V_per_m2": 3.11, "asymmetry": 0.0, "isotope": "49Ti", "quadrupole_coupling_size_MHz": 18.6, "highest_NQR_line_MHz": 3.99}, "Al": {"Vzz_1e21_V_per_m2": 0.91, "asymmetry": 0.0, "Vzz_axis": "along c (towards a neighbouring Ti)", "isotope": "27Al", "quadrupole_coupling_size_MHz": 3.23, "highest_NQR_line_MHz": 0.97}}}, "ground_state": {"method": "r²SCAN", "program": "dft", "energy_above_hull_meV_per_atom": 61, "magnetic_order": "ferromagnetic"}, "notes_on_the_results": {"notes": ["By Löwdin's projections, Al's p orbital along the axis of Vzz holds 0.91 electrons, and the two across it 0.96 each on average. These counts move charge from anions to cations, so they compare only between sites with like neighbours, and to about 0.03 electron. In our tests an imbalance of under 0.2 electron followed the gradient poorly.", "At Sc and Ti, a coarser mesh of k-points may change the gradient by up to a quarter, or by 0.04 × 10²¹ V/m² where it is small."]}, "run_times": {"this_property": ["r²SCAN single point with electric field gradients, 2 runs (6 atoms, spin-polarised): 19 s (2,156 k-points) and 27 s (4,046 k-points) on 16 vCPUs.", "r²SCAN single point (6 atoms, 1,210 k-points, spin-polarised): 62 s on 4 vCPUs (Intel Xeon).", "Together these used 16 vCPU-minutes."]}}